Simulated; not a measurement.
{"formula": "Cu3Ag", "space_group": "C2/m", "property": "plasma frequency and Fermi velocity", "method": {"name": "r²SCAN", "program": "The DFT code and BoltzTraP2 26.3.1", "known_error": "In our tests on 28 metals, its plasma frequencies missed the measured ones by 13% in the median and were mostly too high, most of all in the magnets Fe and FeSn, at 1.7 and 2.6 times the measured."}, "notes": ["BoltzTraP2 interpolated the bands from 8971 irreducible k-points. The sums over the Fermi surface are at 300 K, without spin–orbit coupling. The plasma frequency is Drude's, unscreened. All electrons are taken to have one mean free path λ, which isn't calculated. Correlations that make electrons heavier are left out."], "caution": "The crystal's structure or ground state is in some doubt; see the notes after the results.", "values": {"plasma_frequency_eV": 8.72, "rms_fermi_velocity_1e5_m_per_s": 11.7, "resistivity_times_mean_free_path_1e-16_ohm_m2": 7.64, "lowest_plasma_frequency_eV": 8.59, "highest_plasma_frequency_eV": 8.86, "resistivity_times_mean_free_path_along_best_axis_1e-16_ohm_m2": 7.42, "resistivity_times_mean_free_path_along_worst_axis_1e-16_ohm_m2": 7.77}, "structure": {"cell": {"a": 8.676, "b": 2.678, "c": 4.563, "beta": 101.41}, "sites": [["Cu", "2a", 0, 0, 0], ["Cu", "4i", 0.2565, 0, 0.7666], ["Ag", "2d", 0, 0.5, 0.5]], "relaxed_in": "r²SCAN", "starting_structure": "a calculated one from the Open Quantum Materials Database"}, "ground_state": {"method": "r²SCAN", "program": "dft", "energy_above_hull_meV_per_atom": 106, "magnetic_order": "none"}, "notes_on_the_results": {"notes": ["The plasma frequency is 8.86 eV at 18° from a, 8.72 at 18° from the normal to the ab plane and 8.59 along b, with a root mean square of 8.72. On their own k-mesh, these sums have 0.28 states per eV and atom at the Fermi level.", "The resistivity times λ is 7.42 × 10⁻¹⁶ Ω m² at 19° from a, 7.76 at 19° from the normal to the ab plane and 7.77 along b, with a harmonic mean of 7.64.", "The remaining notes are on the crystal's structure and ground state.", "Another structure of this formula, one from OQMD in space group P4/nmm, lies 48 meV per atom below the crystal."]}, "run_times": {"this_property": ["r²SCAN single point with band energies, 4 runs (4 atoms, 972 k-points): from 17 s (bands at 320 k-points) to 20 s (bands at 414 k-points) on 4 vCPUs (Intel Xeon), summing to 71 s.", "r²SCAN single point with band energies, 9 runs (4 atoms, 972 k-points): from 5 s to 11 s (both of those: bands at 1,495 k-points) on 16 vCPUs, summing to 78 s.", "BoltzTraP2, band interpolation and Boltzmann transport, 3 runs (4 atoms, 4 bands): from 9 s (414 irreducible k-points) to 46 s (3,007 irreducible k-points) on 4 vCPUs (Intel Xeon), summing to 64 s.", "BoltzTraP2, band interpolation and Boltzmann transport (4 atoms, 4 bands, 8,971 irreducible k-points): 3.3 min on 32 vCPUs (AMD EPYC).", "Together these used 2.3 vCPU-hours."]}}